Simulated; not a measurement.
{"formula": "NiRhSi", "space_group": "Pnma", "property": "optical response and colour of a metal", "method": {"name": "r²SCAN", "program": "dft", "known_error": "In our tests on 21 metals, its reflectance near 633 nm missed the measured one by 4 percentage points in the median, but by 19 to 28 in copper, TiN and AuAl₂, and in an earlier test by 38 in VN."}, "notes": ["The spectrum is that of independent particles, without local fields or spin–orbit coupling. The free electrons' damping isn't calculated, but taken as 0.1 eV. The transitions between bands are smeared by 0.1 eV, and their lifetimes, which would smooth peaks and dips, are left out.", "A reflectance is a flat surface's at normal incidence, and the colour is that of its mirror reflection in daylight. They and ε are means over polarisations. The film is free-standing and has that mean ε, and the sunlight is AM1.5G. The sphere is far smaller than the wavelength, and a value for a range is a mean over photon energy. The dip is the lowest clear local minimum from 390 to 750 nm, and its place is only rough.", "The lowest plasmon is taken as the first energy at which ε₁ rises through zero with an ε₂ under 2, or under 5 if that zero is sharp. The strongest peak of energy loss can lie far higher. Over 8 eV ε₁ often grazes zero, so the plasmon can be many eV wide, and another zero could have counted. Its energy hasn't been tested against measurement."], "caution": "The crystal's structure or ground state is in some doubt; see the notes after the results.", "structure": {"cell": {"a": 5.638, "b": 3.638, "c": 6.97}, "sites": [["Ni", "4c", 0.1425, 0.25, 0.0569], ["Rh", "4c", 0.0371, 0.25, 0.6765], ["Si", "4c", 0.2508, 0.25, 0.3721]], "relaxed_in": "r²SCAN", "starting_structure": "a guess, made by putting other elements into another crystal's structure, and relaxing or resizing it with learned potentials"}, "values": {"unscreened_plasma_energy_of_free_electrons_eV": 2.71, "least_unscreened_plasma_energy_over_polarisations_eV": 2.38, "polarisation_of_plasmon_and_onset": "along b", "lowest_plasmon_eV": 19.97, "interband_onset_eV": null, "reflectance_percent": {"450 nm": 42, "550 nm": 49, "633 nm": 52, "650 nm": 52}, "permittivity_at_633_nm": {"ε1": 5.2, "ε2": 22}, "dip_in_reflectance": {"wavelength_nm": 460, "reflectance_percent": 42}, "interband_ε2": {"0.5 eV": 49, "0.75 eV": 45, "1 eV": 32, "1.25 eV": 22, "1.5 eV": 18, "2 eV": 22, "3 eV": 15, "5 eV": 7.9}, "colour_CIELAB": {"L*": 76, "a*": 1, "b*": 7, "C*": 7}, "sunlight_absorbed_by_an_opaque_piece_percent": 48, "daylight_through_a_10_nm_film_percent": 26, "width_of_hyperbolic_range_eV": 0.0, "absorption_of_a_small_sphere_in_water_um2_per_um3": {"400 to 700 nm": 14, "700 to 1350 nm": 5.5}, "mean_interband_ε2_from_800_to_2500_nm": 32}, "ground_state": {"method": "r²SCAN", "program": "dft", "energy_above_hull_meV_per_atom": 0, "magnetic_order": "none"}, "notes_on_the_results": {"notes": ["The free electrons' plasma energy is 2.71 eV (2.8 along a, 3.0 along b and 2.4 along c). The plasmon is given for light polarised along b, where the crystal conducts best. That polarisation's ε₁ first rises through zero at 0.43 eV, but with an ε₂ of 47 that is too damped to count as a plasmon. The lowest zero that is sharp, or has little loss, is the plasmon at 19.97 eV.", "For light polarised along b, the ε₂ of the transitions between bands is already over 1 at 0.3 eV, the lowest energy that is looked at, so no onset is given. A clear window, in which it stays under 1 just above the plasmon, is looked for only where the plasmon lies under 5 eV.", "At 633 nm, depending on the polarisation, it reflects 51% along a, 53% along b and 52% along c, a contrast of 2 points.", "The absorption of a small sphere of it in water has no strong, clear peak between 0.5 and 5 eV, but rises to 48 μm² per μm³ by 5 eV. The sphere's plasmon needs ε₁ near −3.5 and a small ε₂.", "From 6.75 eV to 7.96 eV, ε₁ is negative for one polarisation and positive for another, and that is the widest of several such stretches. But to count as hyperbolic it has to be larger in size than ε₂ in both, and no such range is 0.05 eV wide. Within that stretch it comes nearest at 7.08 eV, where ε is 2.5 + 8.4i along a, 0.87 + 7.3i along b and −0.54 + 7.0i along c.", "The remaining notes are on the crystal's structure and ground state.", "Learned potentials relaxed some other structures of this formula and put them higher, and DFT didn't calculate them, so one may still be lower."]}, "run_times": {"this_property": ["r²SCAN single point with independent-particle optics (12 atoms, 420 k-points, 210-point k-mesh for the optics, 167 bands, k·p interpolation between the k-points): 2.1 min on 4 vCPUs (AMD EPYC)."]}}